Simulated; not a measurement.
{"formula": "Sr3Pd2Ga4", "space_group": "C2/m", "property": "optical response and colour of a metal", "method": {"name": "r²SCAN", "program": "dft", "known_error": "In our tests on 21 metals, its reflectance near 633 nm missed the measured one by 4 percentage points in the median, but by 19 to 28 in copper, TiN and AuAl₂, and in an earlier test by 38 in VN."}, "notes": ["The spectrum is that of independent particles, without local fields or spin–orbit coupling. The free electrons' damping isn't calculated, but taken as 0.1 eV. The transitions between bands are smeared by 0.1 eV, and their lifetimes, which would smooth peaks and dips, are left out.", "A reflectance is a flat surface's at normal incidence, and the colour is that of its mirror reflection in daylight. They and ε are means over polarisations. The film is free-standing and has that mean ε, and the sunlight is AM1.5G. The sphere is far smaller than the wavelength, and a value for a range is a mean over photon energy.", "The lowest plasmon is taken as the first energy at which ε₁ rises through zero with an ε₂ under 2, or under 5 if that zero is sharp. The strongest peak of energy loss can lie far higher. Over 8 eV ε₁ often grazes zero, so the plasmon can be many eV wide, and another zero could have counted. Its energy hasn't been tested against measurement."], "structure": {"cell": {"a": 11.827, "b": 4.337, "c": 8.862, "beta": 100.45}, "sites": [["Sr", "2a", 0, 0, 0], ["Sr", "4i", 0.3282, 0, 0.3374], ["Pd", "4i", 0.3888, 0, 0.7228], ["Ga", "4i", 0.0511, 0, 0.3828], ["Ga", "4i", 0.2751, 0, 0.9404]], "relaxed_in": "r²SCAN", "starting_structure": "a calculated one from the Alexandria database"}, "values": {"unscreened_plasma_energy_of_free_electrons_eV": 4.08, "least_unscreened_plasma_energy_over_polarisations_eV": 2.84, "polarisation_of_plasmon_and_onset": "in the direction in which the crystal conducts best", "lowest_plasmon_eV": 11.2, "interband_onset_eV": null, "reflectance_percent": {"450 nm": 52, "550 nm": 62, "633 nm": 65, "650 nm": 66}, "permittivity_at_633_nm": {"ε1": -10, "ε2": 9.6}, "interband_ε2": {"0.5 eV": 75, "0.75 eV": 35, "1 eV": 23, "1.25 eV": 23, "1.5 eV": 21, "2 eV": 8.8, "3 eV": 5.4, "5 eV": 3.5}, "plasmonic_quality_−ε1/ε2_at_633_nm": 1.1, "colour_CIELAB": {"L*": 83, "a*": -1, "b*": 9, "C*": 10}, "sunlight_absorbed_by_an_opaque_piece_percent": 36, "daylight_through_a_10_nm_film_percent": 45, "width_of_hyperbolic_range_eV": 0.0, "absorption_of_a_small_sphere_in_water_um2_per_um3": {"400 to 700 nm": 33, "700 to 1350 nm": 7.1}, "mean_interband_ε2_from_800_to_2500_nm": 32}, "ground_state": {"method": "r²SCAN", "program": "dft", "energy_above_hull_meV_per_atom": 46, "magnetic_order": "none"}, "notes_on_the_results": {"notes": ["The free electrons' plasma energy is 4.08 eV (4.7 along b, 4.5 at 19° from c and 2.8 at 30° from a). The plasmon is given for light polarised in the direction in which the crystal conducts best. With the transitions between bands, the lowest plasmon lies at 11.20 eV, where that polarisation's ε₁ rises through zero and ε₂, with the free electrons' part, is 0.73.", "For light polarised in the direction in which the crystal conducts best, the ε₂ of the transitions between bands is already over 1 at 0.3 eV, the lowest energy that is looked at, so no onset is given. A clear window, in which it stays under 1 just above the plasmon, is looked for only where the plasmon lies under 5 eV.", "At 633 nm, by axis, ε is −17 + 6.1i at 33° from c, −14 + 15i along b and −0.26 + 7.6i at 44° from a. Depending on the polarisation, the reflectance runs from 39 to 85%, a contrast of 47 points by the unrounded values.", "The absorption of a small sphere of it in water has no strong, clear peak between 0.5 and 5 eV, but rises to 82 μm² per μm³ by 5 eV. The sphere's plasmon needs ε₁ near −3.5 and a small ε₂.", "From 2.41 eV to 6.57 eV, ε₁ is negative for one polarisation and positive for another, and that is the widest of several such stretches. But to count as hyperbolic it has to be larger in size than ε₂ in both, and no such range is 0.05 eV wide. Within that stretch it comes nearest at 4.85 eV, where ε is −1.6 + 3.5i along b and 1.4 + 3.0i at 42° from a."]}, "run_times": {"this_property": ["r²SCAN single point with independent-particle optics (9 atoms, 300 k-points, 149 bands, k·p interpolation between the k-points): 52 s on 16 vCPUs (AMD EPYC)."]}}